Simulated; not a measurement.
{"material": "HfO2 with Al on 6.25% of the cation sites and compensating vacancies on 1.56% of the O sites, with the dopants filling adjacent cation planes in turn, normal to the polar phase's b axis, stress-free", "series": ["HfO2 with 2 Al on cation sites and 1 anion vacancy, in a cell of 32 formula units, stress-free: the dopants' arrangement changes", "HfO2 with 2 X on cation sites and 1 anion vacancy, in a cell of 32 formula units, with the dopants filling adjacent cation planes in turn, normal to the polar phase's b axis, stress-free: the element X changes", "HfO2 with 2n Al on cation sites and n anion vacancies, in a cell of 32 formula units, with the dopants filling adjacent cation planes in turn, normal to the polar phase's b axis, stress-free: the number n changes"], "method": "Plane-wave PAW DFT in our DFT code, with static nuclei, in a neutral periodic cell of 32 formula units, Hf30Al2O63. Structures were searched with the learned potential PET-MAD, which also proposed the steps, and relaxed on r²SCAN+rVV10's forces at the k-point (¼, ¼, ¼). Values in r²SCAN, PBEsol and LDA are each relaxed again in that functional, on its own lattice, and HSE06's are single points on the r²SCAN+rVV10 structures. Energies, gaps and charges are taken on four k-points that include Γ, after a search for lower electronic states, which also tries spin in the main method, and in the others if the gap is narrow. A gap is between the last filled and the first empty level there, a defect's included. The smooth cutoff is centred at 570 eV, or 510 eV in HSE06. The cell's edges are free and its angles held, but for the monoclinic phase's own. The polar phase's long axis is a, its polar and spacer layers alternate along b, and its polar axis is c. Space groups are those of the pure oxides. Each phase was tested for a plateau by relaxing its atoms further, towards 0.001 eV/Å, and then its cell if they moved, and any fall of over 0.5 meV per formula unit was kept. Coordinations are Hoppe's effective ones, with their weighted bond lengths. PET-MAD tried each compensating vacancy or guest anion on each site in turn, separately in each stress-free phase. The search for the tetragonal phase leans against forms in which Hf and Zr lose their eighth bond, and of two searches for a sevenfold phase, one that keeps it whole is preferred to one that half collapses. Two cells' levels are lined up by the mean electrostatic potential at their O atoms. There is no vibrational, surface or interface energy.", "known_errors": ["The checks against measurements give mean differences, for r²SCAN+rVV10 unless another method is named. Our marks were set beforehand. A value's is in brackets, and changes between compositions or stresses have to be within 50% of their size, with 80% going the right way.", "The polar phase's lattice constants, against measured ones of HfO2 with Ce, Y or Zr and of ZrO2: 0.6% off on 16 values (mark 1%). This met our marks.", "The HSE06 gap, against a film of Hf0.5Zr0.5O2: 6% too high on 1 value (mark 10%). This met our marks.", "The tetragonal phase's energy over the monoclinic's at 0 K, against the heats of that change in hot HfO2 and ZrO2: 28% too high on 2 values (mark 30%); the change is 98% off. This missed our marks.", "Whether the dopants with which one lab found a high remanent polarisation (Y, La, Sr, Ba, Nd, Sm and Er) favour polar over monoclinic HfO2, at 6.25%, more than those with a low one (Al, Ga, In, Mg, Co and Ni): 42 of 42 pairs go the right way. This met our marks. The order within either group wasn't tested.", "Which way HfO2's phases move with more Y, Sr, Ba, Mg or Ce, against experiment: 5 of 6 go the right way. This met our marks. The wrong one is Mg's.", "Other dopants weren't checked, nor the effects of vacancies or strain.", "VASP's r²SCAN+rVV10 differs by 6% on 23 energies (of 36 meV per formula unit on average).", "In undoped crystals, on 33 energies (of 47 meV per formula unit on average), the differences from the RPA are 6% for r²SCAN+rVV10, 33% for r²SCAN, 13% for PBEsol, 35% for LDA and 50% for HSE06.", "A doped cell's stress-free phases are searched twice, the second time harder. So a lower form may remain.", "Another quasi-random arrangement of the dopants changed 84 energies between phases by 24% on average, and 28 meV per formula unit at most."], "doubts": ["Some of these results are doubtful; see the notes after them."], "energy_over_the_polar_phase_meV_per_formula_unit": {"monoclinic (P2₁/c)": {"r²SCAN+rVV10": -43.6, "r²SCAN": -58.7, "PBEsol": -57.7, "LDA": -48.1, "HSE06": -66.6, "methods_agree_on_the_sign": "yes"}, "antipolar orthorhombic (Pbca)": {"r²SCAN+rVV10": -6.5, "r²SCAN": 2.2, "PBEsol": -3.2, "LDA": -7.5, "HSE06": 8.6, "methods_agree_on_the_sign": "no"}, "tetragonal (P4₂/nmc)": {"r²SCAN+rVV10": 15.8, "r²SCAN": 18.4, "PBEsol": 17.8, "LDA": 9.5, "HSE06": 15.4, "methods_agree_on_the_sign": "yes"}, "non-polar orthorhombic (Pbcn)": {"r²SCAN+rVV10": 45.6, "r²SCAN": 8.9, "PBEsol": 44.8, "HSE06": -9.4, "methods_agree_on_the_sign": "no among these, but there is no value in LDA"}}, "lowest_of_these": {"r²SCAN+rVV10": "monoclinic", "r²SCAN": "monoclinic", "PBEsol": "monoclinic", "LDA": "monoclinic", "HSE06": "monoclinic"}, "changes": {"from": "HfO2 with Al on 6.25% of the cation sites and compensating vacancies on 1.56% of the O sites, stress-free", "the polar phase's own energy, in meV per formula unit": {"r²SCAN+rVV10": 6.8, "r²SCAN": 4.2, "PBEsol": 5.5, "LDA": 7.8, "HSE06": 2.7, "methods_agree_on_the_sign": "yes"}, "the monoclinic (P2₁/c) phase's energy over the polar phase's, in meV per formula unit": {"r²SCAN+rVV10": -1.5, "r²SCAN": 0.3, "PBEsol": -0.2, "LDA": -2.1, "HSE06": 1.4, "methods_agree_on_the_sign": "too close to tell"}, "the antipolar orthorhombic (Pbca) phase's energy over the polar phase's, in meV per formula unit": {"r²SCAN+rVV10": -3.0, "r²SCAN": -0.6, "LDA": -4.3, "HSE06": 0.8, "methods_agree_on_the_sign": "too close to tell"}, "the tetragonal (P4₂/nmc) phase's energy over the polar phase's, in meV per formula unit": {"r²SCAN": -0.5, "HSE06": -0.3, "methods_agree_on_the_sign": "too close to tell", "note": "In the other case the tetragonal cell has lost many of its eighth bonds."}, "the non-polar orthorhombic (Pbcn) phase's energy over the polar phase's, in meV per formula unit": {"r²SCAN+rVV10": -8.2, "r²SCAN": -5.5, "PBEsol": -6.9, "HSE06": -3.6, "methods_agree_on_the_sign": "yes among these, but there is no value in LDA", "note": "The other case's record lists a doubt on this."}, "the polar phase's gap, in eV": {"r²SCAN+rVV10": 0.02, "r²SCAN": 0.09, "PBEsol": 0.08, "LDA": 0.02, "HSE06": 0.07, "methods_agree_on_the_sign": "too close to tell"}, "the polar phase's last filled and first empty levels, in eV": {"HSE06": [-0.03, 0.04]}}, "phases": {"polar orthorhombic (Pca2₁)": {"search": "PET-MAD relaxed 91 starts, of which 91 kept this phase, and r²SCAN+rVV10 refined 10.", "r²SCAN+rVV10": {"a_b_c_A": [5.232, 5.004, 5.045], "volume_per_cation_site_A3": 33.03, "by_element": {"Al": {"coordination": 5.2, "bond_A": 1.914, "bader_charge_e": 2.59}, "Hf": {"coordination": 6.6, "bond_A": 2.122, "bader_charge_e": 2.73}, "O": {"coordination": 3.3, "bond_A": 2.106, "bader_charge_e": -1.38}}, "mean_anion_shifts_from_fluorite_A": {"tetragonal_along_a": 0.36, "polar_along_c": 0.236, "antipolar_along_c": 0.262}, "rms_shift_from_the_pure_phase_A": 0.14}, "r²SCAN": {"a_b_c_A": [5.254, 5.015, 5.061]}, "PBEsol": {"a_b_c_A": [5.228, 5.005, 5.044]}, "LDA": {"a_b_c_A": [5.176, 4.966, 4.999]}, "gap_eV": {"r²SCAN+rVV10": 4.28, "r²SCAN": 4.39, "PBEsol": 3.86, "LDA": 3.78, "HSE06": 5.47}, "lowest_sites_found": [{"what": "anion vacancy", "bonded_sites": ["Al", "Hf", "Hf"], "nearest_dopant_A": 2.0}]}, "monoclinic (P2₁/c)": {"search": "PET-MAD relaxed 91 starts, of which 91 kept this phase, and r²SCAN+rVV10 refined 11.", "r²SCAN+rVV10": {"a_b_c_A": [5.283, 5.084, 5.144], "angles_deg": [90.0, 90.0, 99.3], "volume_per_cation_site_A3": 34.09, "by_element": {"Al": {"coordination": 4.6, "bond_A": 1.887, "bader_charge_e": 2.59}, "Hf": {"coordination": 6.5, "bond_A": 2.117, "bader_charge_e": 2.72}, "O": {"coordination": 3.3, "bond_A": 2.102, "bader_charge_e": -1.38}}}, "r²SCAN": {"a_b_c_A": [5.303, 5.101, 5.153], "angles_deg": [90.0, 90.0, 99.3]}, "PBEsol": {"a_b_c_A": [5.274, 5.082, 5.149], "angles_deg": [90.0, 90.0, 99.5]}, "LDA": {"a_b_c_A": [5.22, 5.035, 5.108], "angles_deg": [90.0, 90.0, 99.5]}, "gap_eV": {"r²SCAN+rVV10": 4.31, "r²SCAN": 4.43, "PBEsol": 3.86, "LDA": 3.76, "HSE06": 5.45}, "last_filled_and_first_empty_levels'_shifts_from_the_polar_phase_eV": {"HSE06": [0.09, 0.06]}, "lowest_sites_found": [{"what": "anion vacancy", "bonded_sites": ["Al", "Hf", "Hf"], "nearest_dopant_A": 2.1}]}, "antipolar orthorhombic (Pbca)": {"search": "PET-MAD relaxed 91 starts, of which 89 kept this phase, and r²SCAN+rVV10 refined 14.", "r²SCAN+rVV10": {"a_b_c_A": [5.193, 4.984, 5.02], "volume_per_cation_site_A3": 32.47, "by_element": {"Al": {"coordination": 5.2, "bond_A": 1.944, "bader_charge_e": 2.59}, "Hf": {"coordination": 6.7, "bond_A": 2.127, "bader_charge_e": 2.73}, "O": {"coordination": 3.4, "bond_A": 2.113, "bader_charge_e": -1.38}}}, "r²SCAN": {"a_b_c_A": [5.202, 4.999, 5.035]}, "PBEsol": {"a_b_c_A": [5.194, 4.983, 5.019]}, "LDA": {"a_b_c_A": [5.152, 4.94, 4.974]}, "gap_eV": {"r²SCAN+rVV10": 4.28, "r²SCAN": 4.33, "PBEsol": 3.83, "LDA": 3.79, "HSE06": 5.39}, "last_filled_and_first_empty_levels'_shifts_from_the_polar_phase_eV": {"HSE06": [-0.04, -0.13]}, "lowest_sites_found": [{"what": "anion vacancy", "bonded_sites": ["Al", "Hf", "Hf", "Hf"], "nearest_dopant_A": 2.2}]}, "tetragonal (P4₂/nmc)": {"search": "PET-MAD relaxed 107 starts, of which 105 kept this phase, and r²SCAN+rVV10 refined 10.", "r²SCAN+rVV10": {"a_b_c_A": [5.156, 5.043, 5.051], "volume_per_cation_site_A3": 32.83, "by_element": {"Al": {"coordination": 4.0, "bond_A": 1.797, "bader_charge_e": 2.57}, "Hf": {"coordination": 6.5, "bond_A": 2.128, "bader_charge_e": 2.74}, "O": {"coordination": 3.1, "bond_A": 2.097, "bader_charge_e": -1.39}}, "rms_shift_from_the_pure_phase_A": 0.25, "share_of_Hf_and_Zr_with_eight_bonds_of_those_that_vacancies_allow": 0.8}, "r²SCAN": {"a_b_c_A": [5.18, 5.053, 5.064]}, "PBEsol": {"a_b_c_A": [5.152, 5.043, 5.05]}, "LDA": {"a_b_c_A": [5.077, 4.999, 5.0]}, "gap_eV": {"r²SCAN+rVV10": 4.88, "r²SCAN": 4.92, "PBEsol": 4.36, "LDA": 4.3, "HSE06": 6.07}, "last_filled_and_first_empty_levels'_shifts_from_the_polar_phase_eV": {"HSE06": [-0.09, 0.51]}, "lowest_sites_found": [{"what": "anion vacancy", "bonded_sites": ["Al", "Hf", "Hf", "Hf"], "nearest_dopant_A": 2.1}]}, "non-polar orthorhombic (Pbcn)": {"search": "PET-MAD relaxed 91 starts, of which 91 kept this phase, and r²SCAN+rVV10 refined 4.", "r²SCAN+rVV10": {"a_b_c_A": [5.651, 4.896, 5.168], "volume_per_cation_site_A3": 35.74, "by_element": {"Al": {"coordination": 5.3, "bond_A": 1.907, "bader_charge_e": 2.6}, "Hf": {"coordination": 5.8, "bond_A": 2.076, "bader_charge_e": 2.73}, "O": {"coordination": 2.9, "bond_A": 2.064, "bader_charge_e": -1.38}}}, "r²SCAN": {"a_b_c_A": [5.695, 4.89, 5.191]}, "PBEsol": {"a_b_c_A": [5.656, 4.898, 5.166]}, "gap_eV": {"r²SCAN+rVV10": 4.35, "r²SCAN": 4.38, "PBEsol": 4.01, "HSE06": 5.57}, "last_filled_and_first_empty_levels'_shifts_from_the_polar_phase_eV": {"HSE06": [-0.28, -0.18]}, "lowest_sites_found": [{"what": "anion vacancy", "bonded_sites": ["Al", "Hf", "Hf"], "nearest_dopant_A": 2.0}]}}, "r²SCAN+rVV10_structure_of_the_polar_phase": {"cell_A": [[10.464, 0.0, 0.0], [0.0, 10.009, 0.0], [0.0, 0.0, 10.091]], "fractional_positions": {"Al": "0.0266 0.9969 0.0123; 0.0544 0.0333 0.5297", "Hf": "0.9828 0.2349 0.2419; 0.9864 0.2371 0.7481; 0.0152 0.5050 0.9941; 0.0124 0.5119 0.5007; 0.9889 0.7352 0.2329; 0.9835 0.7522 0.7535; 0.2257 0.0070 0.2566; 0.2311 0.0038 0.7638; 0.2586 0.2400 0.0028; 0.2673 0.2457 0.4997; 0.2325 0.5067 0.2498; 0.2311 0.5110 0.7459; 0.2652 0.7412 0.9996; 0.2611 0.7460 0.4990; 0.5116 0.0106 0.9990; 0.5163 0.0125 0.4974; 0.4831 0.2403 0.2458; 0.4826 0.2446 0.7511; 0.5168 0.5083 0.9993; 0.5117 0.5059 0.4993; 0.4814 0.7418 0.2491; 0.4806 0.7401 0.7501; 0.7352 0.0093 0.2403; 0.7317 0.0064 0.7457; 0.7673 0.2376 0.9915; 0.7723 0.2400 0.4921; 0.7359 0.5053 0.2506; 0.7370 0.5035 0.7503; 0.7660 0.7471 0.9997; 0.7477 0.7387 0.5085", "O": "0.1359 0.1411 0.1333; 0.1092 0.1477 0.3884; 0.1483 0.1463 0.6364; 0.1004 0.1330 0.8873; 0.0697 0.4062 0.1703; 0.1826 0.4142 0.4288; 0.0675 0.4101 0.6724; 0.1798 0.4053 0.9206; 0.1334 0.6424 0.1215; 0.1104 0.6482 0.3720; 0.1307 0.6499 0.6237; 0.1150 0.6451 0.8735; 0.0628 0.9092 0.1754; 0.1541 0.9094 0.4346; 0.0660 0.9162 0.6761; 0.1767 0.9080 0.9373; 0.3821 0.1041 0.1257; 0.3609 0.1060 0.3758; 0.3919 0.1085 0.6252; 0.3591 0.1101 0.8770; 0.3167 0.3413 0.1787; 0.4324 0.3405 0.4246; 0.3196 0.3462 0.6756; 0.4302 0.3407 0.9318; 0.3840 0.6063 0.1241; 0.3610 0.6083 0.3747; 0.3807 0.6086 0.6226; 0.3644 0.6048 0.8740; 0.3115 0.8393 0.1829; 0.4260 0.8465 0.4264; 0.3137 0.8418 0.6793; 0.4271 0.8442 0.9249; 0.6337 0.1452 0.1194; 0.6119 0.1438 0.3705; 0.6427 0.1417 0.6199; 0.6073 0.1406 0.8713; 0.5693 0.4105 0.1798; 0.6834 0.4133 0.4282; 0.5679 0.4082 0.6769; 0.6802 0.4073 0.9242; 0.6368 0.6439 0.1267; 0.6085 0.6443 0.3776; 0.6293 0.6393 0.6286; 0.6140 0.6460 0.8760; 0.5653 0.9078 0.1742; 0.6925 0.9096 0.4226; 0.5684 0.9010 0.6679; 0.6789 0.9095 0.9233; 0.8932 0.0994 0.0990; 0.8561 0.1177 0.3516; 0.9083 0.1113 0.5961; 0.8495 0.1230 0.8469; 0.8181 0.3401 0.1687; 0.9269 0.3581 0.4099; 0.8213 0.3424 0.6682; 0.9276 0.3473 0.9176; 0.8852 0.6011 0.1228; 0.8651 0.6420 0.3760; 0.8807 0.6093 0.6250; 0.8639 0.6146 0.8743; 0.8199 0.8387 0.1809; 0.8219 0.8461 0.6667; 0.9330 0.8563 0.9304"}}, "notes_on_the_results": {"doubts": ["In LDA, the Pbcn phase relaxed to a structure nearer to the polar phase. It ended 0.13 Å rms from the pure polar phase, with 0 atoms over 0.7 Å from its sites, and 9% of the way to another variant of it."]}, "run_times": ["one phase's search with PET-MAD, and its r²SCAN+rVV10 relaxations in our DFT code, 10 runs (95 atoms): 278 to 2,482 s each on 8 vCPUs (AMD EPYC, Intel Xeon).", "tighter r²SCAN+rVV10 relaxations of the phases in our DFT code, 5 runs (95 atoms): 108 to 261 s each on 8 vCPUs (Intel Xeon).", "r²SCAN+rVV10 single points in our DFT code, with a search for lower electronic states and Bader charges (95 atoms): 5,547 s on 8 vCPUs (Intel Xeon).", "the phases, bands and saddle relaxed again in r²SCAN, in our DFT code, with steps from PET-MAD (95 atoms): 2,192 s on 8 vCPUs (AMD EPYC).", "tighter r²SCAN relaxations of the phases in our DFT code (95 atoms): 500 s on 8 vCPUs (AMD EPYC).", "r²SCAN single points in our DFT code, with a search for lower electronic states (95 atoms): 1,053 s on 8 vCPUs (AMD EPYC).", "the phases, bands and saddle relaxed again in PBEsol, in our DFT code, with steps from PET-MAD (95 atoms): 3,613 s on 8 vCPUs (Intel Xeon).", "tighter PBEsol relaxations of the phases in our DFT code (95 atoms): 309 s on 8 vCPUs (AMD EPYC).", "PBEsol single points in our DFT code, with a search for lower electronic states (95 atoms): 826 s on 8 vCPUs (Intel Xeon).", "the phases, bands and saddle relaxed again in LDA, in our DFT code, with steps from PET-MAD (95 atoms): 6,861 s on 8 vCPUs (Intel Xeon).", "tighter LDA relaxations of the phases in our DFT code (95 atoms): 217 s on 8 vCPUs (AMD EPYC).", "LDA single points in our DFT code, with a search for lower electronic states (95 atoms): 230 s on 8 vCPUs (AMD EPYC 9755).", "HSE06 single points in our DFT code, with a search for lower electronic states (95 atoms): 5,612 s on 16 vCPUs (Intel Xeon).", "r²SCAN+rVV10 single points in our DFT code, with a search for lower electronic states (95 atoms): 233 s on 8 vCPUs (AMD EPYC).", "HSE06 single points in our DFT code, with a search for lower electronic states (95 atoms): 77 s on one H100."]}